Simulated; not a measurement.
{"formula": "EuAl2S4", "space_group": "Cccm", "property": "refractive index and optical absorption", "method": {"name": "r²SCAN by independent particles, moved to HSE06's gap, without excitons, local fields, phonons or spin–orbit coupling", "program": "dft", "known_error": "We have no test on magnets, and in our tests on 54 other crystals with direct gaps over 1.2 eV, it missed the refractive index measured below the gap by 3% on average."}, "notes": ["The onsets share the error of HSE06's gap. In our tests on three rock-salt chalcogenides of divalent europium, HSE06's gap was 1 to 1.5 eV narrower than the measured one, and we have no test on its other compounds.", "The remaining notes are on the crystal's structure and ground state.", "r²SCAN can make the volume of a compound of divalent Eu 5% too small.", "r²SCAN puts europium's filled 4f states too high, so the real gap may be much wider than r²SCAN's.", "r²SCAN can choose the wrong magnetic order, or give one to a crystal that really has none."], "caution": "Some of these results are doubtful; see the notes after them.", "structure": {"cell": {"a": 5.941, "b": 10.419, "c": 10.451}, "sites": [["Eu", "4a", 0, 0, 0.25], ["Al", "8l", 0.0011, 0.2611, 0], ["S", "8k", 0.25, 0.25, 0.1635], ["S", "8l", 0.2332, 0.9129, 0]], "relaxed_in": "r²SCAN", "starting_structure": "a calculated one from the Materials Project"}, "values": {"refractive_index_at_long_wavelengths": 2.05, "electronic_permittivity": 4.19, "refractive_index_at_589_nm": 2.1, "refractive_index_at_589_nm_by_polarisation": {"along a": 2.12, "along b": 2.09, "along c": 2.09}, "birefringence_at_long_wavelengths": 0.033, "birefringence_at_589_nm": 0.034, "abbe_number": 27, "onset_of_direct_absorption_at_1_per_μm_eV": 3.38, "onset_above_band_gap_eV": 0.17, "onset_of_direct_absorption_at_10_per_μm_eV": 7.13, "direct_absorption_at_589_nm_per_μm": 0, "efficiency_of_an_ideal_solar_cell_0.5_μm_thick_by_direct_absorption_percent": 1.8}, "ground_state": {"method": "r²SCAN", "program": "dft", "energy_above_hull_meV_per_atom": 0, "magnetic_order": "ferromagnetic", "kind_of_order_is_decided_in_this_method": false}, "notes_on_the_results": {"notes": ["Every transition is moved up by 2.06 eV, which makes the least direct gap 3.22 eV, as in HSE06. That is also its band gap, to within 0.02 eV.", "The transition across r²SCAN's least direct gap, at Γ, is weak: its Kane energy 2|p|²/m is 0.16 eV, as a mean over polarisations (0.18 along a, 0.17 along b and 0.13 along c). That is summed over the 14 transitions within about 0.03 eV of the lowest. No transition at that point up to 3.0 eV higher has a mean Kane energy of 1 eV.", "Some polarisation reaches 1 per μm at 3.35 eV, and at 3.49 eV all of them do, a spread of 0.15 eV. By axis, it is first reached at 3.35 eV along a, 3.35 eV along b and 3.49 eV along c.", "Up to 10 eV, the mean ε₂, smoothed, has peaks of 0.84 at 4.4 eV and 11 at 8.5 eV.", "The shift exceeds the gap that it corrects, so the strength of the absorption near the edge is uncertain. Where that absorption is strong, the index is uncertain too, even at long wavelengths. In a magnet one shift for all transitions is crude, and those within an ion's own shell, which colour many such crystals, are missing. r²SCAN misplaces the f levels of Eu, so the transitions from or to them are unreliable.", "The remaining notes are on the crystal's structure and ground state.", "The magnetic order is undecided, since the lowest states are too close to rank with confidence.", "The gap depends on the order: in r²SCAN and on the same k-points, another state, with opposed spins and no net moment, has a gap that is 0.10 eV wider."]}, "run_times": {"this_property": ["HSE06 single point with band energies (14 atoms, 24 k-points, bands at 4 k-points, spin-polarised): 30 s on 16 vCPUs (AMD EPYC).", "r²SCAN single point with independent-particle optics, 2 runs (14 atoms, 192 k-points, spin-polarised): 37 s (1 k-point for the optics, 45 empty bands) and 6.0 min (85 empty bands) on 16 vCPUs (AMD EPYC).", "Together these used 1.9 vCPU-hours."]}}